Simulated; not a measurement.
{"formula": "Rb2CO3", "space_group": "Pnma", "property": "orbital make-up of the electronic states", "method": {"name": "r²SCAN, with Löwdin's projections of the states", "program": "our DFT code", "known_error": "In our tests on 61 crystals, our DFT code and VASP agreed within 0.05 eV on a centre and 1 point on a share nine times in ten, but another choice of orbitals often changes a share by 10 to 60% of itself, and typically moves a centre by 0.1 eV, or by 0.3 for an early metal's d and 0.7 for a metal's p."}, "notes": ["Our DFT code projects the states on free atoms' orbitals, made orthogonal by Löwdin's method, and our own script averages over energy, so counts and shares are approximate.", "A shell's centre is the mean energy of the middle 80% of its filled states, over all its element's atoms, and its marks are the means around their 10% and 90% points. Its count includes its share of the bonds, so a formally empty shell has one too.", "What a shell has below the lowest energy that is counted, as in the 2s bands of N, O and F, is left out, so its count can be short.", "Energies are from the valence-band top, and states are counted down to −12 eV, or −17 for Rb 4p. A shell may have gaps between its marks, so its centre is a mean and needn't be a level. Weight in a distant band can pull a mark far out, and the centre too.", "The shares of the highest filled and the lowest empty state are means over any states that are degenerate with them. Those within 0.3 eV can differ, since a flatter band nearby can outweigh that state.", "These states are calculated without spin–orbit coupling, which would split Rb 4p.", "The remaining notes are on the crystal's structure and ground state.", "The gap in r²SCAN is typically 20 to 30% too narrow, by our tests."], "caution": "Some of these results are doubtful; see the notes after them.", "structure": {"cell": {"a": 7.484, "b": 5.952, "c": 9.98}, "sites": [["Rb", "4c", 0.0329, 0.25, 0.2265], ["Rb", "4c", 0.1841, 0.25, 0.5823], ["C", "4c", 0.2568, 0.25, 0.9176], ["O", "4c", 0.3221, 0.25, 0.0379], ["O", "8d", 0.2258, 0.0618, 0.8575]], "relaxed_in": "r²SCAN", "starting_structure": "a calculated one from the Materials Project"}, "values": {"filled_shells": {"Rb 4p": {"electrons_per_atom": 6.0, "centre_eV": -9.83, "lower_mark_eV": -10.2, "upper_mark_eV": -9.3}, "C 2p": {"electrons_per_atom": 1.4, "centre_eV": -5.64, "lower_mark_eV": -6.0, "upper_mark_eV": -5.5}, "O 2p": {"electrons_per_atom": 4.9, "centre_eV": -2.82, "lower_mark_eV": -6.6, "upper_mark_eV": -0.5}}, "shares_within_0.3_eV_of_the_valence_band_top_percent": {"O 2p": 98, "the rest": 2}, "shares_within_0.3_eV_of_the_conduction_band_bottom_percent": {"O 2p": 1, "the rest": 99}, "shares_of_the_highest_filled_state_percent": {"O 2p": 99, "the rest": 1}, "shares_of_the_lowest_empty_state_percent": {"the rest": 100}}, "ground_state": {"method": "r²SCAN", "program": "our DFT code", "energy_above_hull_meV_per_atom": 0, "magnetic_order": "none"}, "notes_on_the_results": {"notes": ["The highest energy at which Rb 4p holds most of the states is −9.43 eV, and the next band begins 1.65 eV above that.", "The rest of the states lies in shells that aren't named, such as most elements' outer s, or in no orbital, as between the atoms. At the conduction-band bottom it is so large that the named shells are a poor description. Most metals' empty p shells aren't projected on, so their neighbours' counts and shares take in part of that weight."]}, "run_times": {"this_property": ["Our DFT code, r²SCAN single point with density of states (24 atoms, 60 k-points, 480-point k-mesh for the density of states): 49 s on 16 vCPUs (AMD EPYC)."]}}